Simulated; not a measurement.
{"formula": "Na2In2GeSe6", "space_group": "Cc", "property": "the band gap in LAK, TASK, mTASK or HLE17, semilocal stand-ins for a hybrid", "method": {"name": "a meta-GGA made for gaps, starting from the crystal as relaxed in r²SCAN+rVV10", "program": "VASP 6.6.1", "settings": {"functional": "TASK"}, "run_in": "TASK", "in_general": "Each meta-GGA is self-consistent on the ground state's structure and magnetic order, without spin–orbit coupling. Against measured gaps, our mean signed errors for s–p semiconductors and for insulators over 4.5 eV were: TASK +0.1 and −0.5 eV, mTASK +0.4 and +0.5, LAK −0.2 and −2.4, HLE17 −0.3 and −1.7, and r²SCAN −0.6 and −2.5. All were low for oxides with empty d shells, and TASK averaged −0.7 in oxides and fluorides. VASP gives the levels, and our own scripts find the band edges. Any check in GPAW calls Libxc through a wrapper of our own for LAK and HLE17, and makes some of its PAW files afresh."}, "values": {"band_gap_in_TASK_in_eV": 2.46, "excess_of_the_least_direct_gap_over_the_band_gap_in_TASK_in_eV": 0}, "structure": {"cell": {"a": 12.725, "b": 8.096, "c": 12.822, "beta": 108.9}, "sites": [["Na", "4a", 0, 0.0763, 0], ["Na", "4a", 0.2184, 0.3052, 0.67], ["In", "4a", 0.0364, 0.4209, 0.3135], ["In", "4a", 0.3513, 0.0644, 0.0087], ["Ge", "4a", 0.2903, 0.226, 0.2551], ["Se", "4a", 0.0185, 0.2758, 0.4854], ["Se", "4a", 0.2103, 0.0038, 0.8112], ["Se", "4a", 0.213, 0.2578, 0.0636], ["Se", "4a", 0.25, 0.4603, 0.3461], ["Se", "4a", 0.4143, 0.2005, 0.6268], ["Se", "4a", 0.4847, 0.235, 0.2999]], "relaxed_in": "r²SCAN+rVV10", "starting_structure": "a measured one from the Crystallography Open Database"}, "notes_on_the_results": {"notes": ["Band gap in TASK, by VASP, on the structure that r²SCAN+rVV10 gave: 2.46 eV, direct, at Γ.", "Band gap in r²SCAN+rVV10 itself, by our DFT code in the ground state: 1.82 eV, indirect, from a point near k = (0, 0.17, 0) to Γ. Here k is in the reciprocal axes of the conventional cell."]}, "run_times": {"this_calculation": ["VASP, TASK ground state and band-edge search (22 atoms, 18 k-points): 22 min on 16 vCPUs (AMD EPYC)."]}}